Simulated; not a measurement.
{"material": "amorphous SiO₂/largely crystalline HfO₂ with an oxide layer of 75% Nd and 25% Sm", "family": "dipole layers between amorphous silica and largely crystalline hafnia", "design": {"dopant": "Sm", "codopant": "Nd", "share": 75}, "added_cations_1e14_per_cm2": {"Nd": 5.44, "Sm": 1.81}, "method": "Learned potentials made this structure. NEP89 quenched the two films, and PET-MAD relaxed them, and then, with every mass set to 25 u, melted the middle of the stack at 5000 K, held it at 3200 K for 4.5 ps, cooled it to 1400 K in 9 ps and then to 100 K, and relaxed it. r²SCAN in our DFT code at 500 eV (PAW, Γ point, dipole correction) then relaxed it for up to 12 steps, towards 0.12 eV/Å. Atoms tagged 0 stayed where the potentials put them, and those tagged 2 moved as one body. The undoped stacks' and crystalline oxides' values were calculated beforehand in our DFT code, with the same PAW files. A threshold shift is the vacuum step of a blank, which is the same stack with a layer of HfO₂, less this stack's. The learned potential is poor for open 4f shells, so it melted La in place of Nd, and only the DFT relaxation tells the two apart. There Nd is trivalent, with its 4f electrons held in the core, so their levels are left out of the gap. The learned potential is poor for open 4f shells, so it melted Y in place of Sm, and only the DFT relaxation tells the two apart. There Sm is trivalent, with its 4f electrons held in the core, so their levels are left out of the gap.", "check_against_measurements": "This method missed its check: for six elements, differences between mean shifts were 0.32 V off, where 0.25 was allowed and predicting no change gives 0.44. That supports a large change's direction, and not its size. The other quantities are unchecked. No measured shift was compared for Nd. No measured shift was compared for Sm.", "limits": "There is no silicon channel, gate metal or fixed charge, and the layer was put at the interface by hand. The potentials have no explicit long-range electrostatics. PET-MAD's energies favour large dipoles more than r²SCAN's do, so it probably exaggerates differences between layers. The slab's free faces can set its gap. The melt's height is fixed by an assumed volume for each oxide, which the added thickness mostly repeats.", "note": "This is one small glass. Its step scatters from glass to glass by 0.6 to 1.2 V, depending on the layer, so only the mean of many is a prediction. A state's shares are as our DFT code divides it among the atoms, and another division would give other shares.", "caution": "Some of these results are doubtful; see the notes after them.", "zero_of_the_shifts": "The blank only adds HfO₂ to HfO₂, which should shift nothing, yet its vacuum step lies 0.26 ± 0.05 V from that of the stack with no layer, for an unknown cause. So the zero of these shifts is unsure by about that much, and those from the blank were mostly more negative than the measured ones.", "threshold_shift_of_all_cells_V": {"mean": -0.48, "standard_error": 0.07, "cells": 128, "mean_from_the_stack_with_no_layer": -0.215}, "r2SCAN": {"vacuum_step_hafnia_less_silica_eV": -0.759, "slab_gap_eV": 4.344, "highest_filled_state_shares": {"Si": 0.01, "O": 0.94, "Hf": 0.01, "Nd": 0.03, "Sm": 0.01}, "lowest_empty_state_shares": {"Si": 0.0, "O": 0.4, "Hf": 0.59, "Nd": 0.0, "Sm": 0.0}, "threshold_shift_V": -1.019, "largest_force_left_eV_per_angstrom": 0.634, "dopants": {"Nd": {"effective_coordination_number": 5.58, "oxygen_bond_angstrom": 2.389, "share_of_its_oxygens_on_Si": 0.55, "share_of_its_oxygens_on_Hf": 0.52}, "Sm": {"effective_coordination_number": 5.99, "oxygen_bond_angstrom": 2.383, "share_of_its_oxygens_on_Si": 0.75, "share_of_its_oxygens_on_Hf": 0.25}}, "Si_O_Si_bridges": 39, "oxygens_on_one_Si": 18, "O_O_bonds": 0}, "structure_from_the_learned_potentials": {"cell_angstrom": [10.5, 10.5, 29.0], "elements": "Si O O Si O O O O O O O O O O Si O O O O Si O Si O Si O O O Si O O Si O Si Si O O O O O Si O O Si Si Si Si Si O O O O O O Si Si O O O Si Si Si Si O O O O O O Si Si O O O O O Hf O O Hf Hf O O O Hf Hf O Hf O Hf O O Hf O O O O O O O O O O Hf Hf O Hf O Hf Hf Hf O O Hf O O O O O O O O Hf O O O O O O Hf O O Hf O Hf Hf O Hf O Hf Hf Hf O O O Nd O O Sm O O Nd O Sm Nd Nd O Nd O O O Nd O O O", "tags": "01100000110010110111111101010010011001101110101111100110110000110000011012222112121222122211122222122121112111112111221112112121122211112221212211111111111111111111", "positions_angstrom": [[5.218, 5.362, 7.892], [1.661, 6.226, 11.318], [10.212, 1.978, 9.347], [4.324, 3.213, 6.004], [1.137, 1.319, 5.819], [6.629, 0.207, 6.022], [0.399, 10.289, 7.973], [4.559, 6.758, 7.333], [2.174, 2.683, 10.346], [8.328, 8.405, 14.034], [2.836, 3.386, 5.362], [2.194, 7.564, 6.549], [0.962, 8.214, 9.779], [7.838, 1.337, 8.139], [1.097, 2.878, 9.163], [9.662, 6.217, 10.058], [4.456, 1.588, 6.132], [9.125, 9.318, 9.725], [4.957, 9.165, 10.646], [9.458, 1.067, 14.516], [5.49, 5.442, 9.51], [4.246, 9.933, 9.345], [3.235, 0.453, 10.072], [5.855, 5.121, 16.843], [0.028, 6.51, 5.401], [5.68, 9.062, 13.202], [10.154, 7.907, 7.554], [0.395, 7.136, 10.838], [5.563, 3.87, 5.127], [4.366, 4.037, 7.426], [8.623, 8.896, 15.556], [4.326, 9.26, 6.181], [7.028, 4.199, 5.829], [9.669, 4.963, 9.004], [4.959, 2.252, 10.551], [3.38, 8.829, 8.545], [7.637, 2.713, 6.037], [3.74, 7.398, 12.509], [3.262, 1.93, 12.554], [1.472, 2.885, 6.098], [2.881, 3.488, 15.643], [10.052, 7.659, 12.094], [4.399, 8.865, 12.199], [0.607, 7.782, 6.231], [2.929, 5.999, 12.318], [0.201, 0.11, 6.352], [6.33, 2.312, 11.447], [4.052, 5.014, 11.653], [7.369, 8.272, 16.384], [4.819, 4.326, 17.862], [5.144, 5.906, 15.632], [1.792, 2.91, 7.69], [9.182, 0.542, 6.041], [5.588, 5.263, 11.151], [8.577, 2.191, 9.337], [9.522, 5.233, 7.45], [8.505, 3.861, 9.384], [10.166, 3.81, 12.603], [10.381, 8.952, 8.786], [7.81, 1.194, 6.537], [5.103, 0.162, 6.574], [3.623, 8.076, 7.12], [0.624, 4.4, 9.339], [7.676, 1.74, 10.636], [5.194, 0.178, 8.181], [0.514, 9.245, 5.517], [6.644, 5.122, 7.124], [0.252, 3.848, 5.625], [9.777, 5.136, 5.863], [3.425, 1.821, 10.941], [2.405, 5.422, 13.725], [8.309, 4.967, 5.142], [8.072, 5.63, 14.564], [5.4, 8.435, 22.048], [5.401, 5.716, 21.864], [1.903, 6.971, 23.445], [1.902, 5.717, 21.864], [4.921, 1.677, 16.217], [8.675, 5.682, 19.709], [5.398, 1.715, 23.437], [6.963, 1.543, 19.261], [3.648, 0.422, 23.802], [3.55, 9.829, 20.189], [7.149, 9.553, 22.334], [0.15, 4.308, 22.351], [1.897, 3.19, 22.055], [0.04, 8.794, 18.276], [7.146, 2.862, 23.871], [8.896, 1.715, 23.439], [8.899, 3.194, 22.058], [0.086, 9.851, 20.097], [3.641, 2.718, 17.349], [9.238, 2.072, 18.066], [7.149, 8.117, 23.867], [1.893, 0.467, 21.85], [8.904, 5.721, 21.87], [8.896, 0.468, 21.851], [1.902, 8.437, 22.047], [0.23, 1.914, 20.085], [0.147, 2.862, 23.873], [5.398, 0.464, 21.849], [5.627, 9.576, 18.198], [3.649, 4.305, 22.344], [1.958, 0.702, 19.626], [3.94, 1.584, 19.091], [5.435, 5.57, 19.736], [3.651, 8.119, 23.866], [2.178, 5.835, 19.677], [0.225, 3.308, 18.6], [8.902, 4.419, 15.876], [6.988, 7.002, 20.107], [3.68, 4.519, 20.282], [5.4, 6.969, 23.446], [0.344, 4.732, 15.455], [3.929, 6.844, 19.235], [9.276, 4.738, 17.884], [7.146, 0.421, 23.806], [3.653, 5.674, 23.818], [3.257, 9.852, 12.747], [0.142, 4.76, 20.136], [1.881, 4.808, 17.927], [3.65, 9.554, 22.33], [7.162, 4.425, 20.183], [2.293, 7.338, 16.015], [7.15, 5.674, 23.824], [10.112, 8.616, 16.167], [8.9, 8.44, 22.056], [8.693, 9.914, 18.216], [8.901, 0.779, 19.722], [5.4, 3.189, 22.052], [0.158, 5.674, 23.827], [1.896, 1.715, 23.438], [1.779, 2.164, 18.043], [5.396, 0.34, 19.772], [7.262, 8.347, 18.602], [6.187, 1.47, 12.789], [0.151, 9.555, 22.332], [0.145, 0.42, 23.807], [8.902, 6.972, 23.452], [2.136, 5.372, 15.885], [7.149, 4.308, 22.349], [9.114, 7.392, 18.742], [3.647, 2.863, 23.867], [0.154, 8.118, 23.866], [3.496, 8.596, 17.652], [6.955, 3.98, 16.471], [3.414, 9.865, 15.497], [4.531, 0.684, 14.097], [8.933, 2.522, 15.123], [6.547, 3.952, 11.565], [1.382, 3.006, 13.644], [7.21, 9.709, 20.262], [6.423, 7.183, 14.329], [8.221, 9.548, 11.834], [7.191, 1.561, 16.949], [1.673, 10.019, 18.018], [1.645, 9.112, 14.544], [8.509, 0.066, 15.47], [6.464, 6.2, 17.912], [9.17, 0.672, 12.991], [8.742, 5.325, 12.324], [1.368, 7.463, 18.896], [6.378, 6.4, 12.01], [0.562, 0.905, 14.727]]}, "structure_after_r2SCAN": {"cell_angstrom": [10.5, 10.5, 29.0], "elements": "Si O O Si O O O O O O O O O O Si O O O O Si O Si O Si O O O Si O O Si O Si Si O O O O O Si O O Si Si Si Si Si O O O O O O Si Si O O O Si Si Si Si O O O O O O Si Si O O O O O Hf O O Hf Hf O O O Hf Hf O Hf O Hf O O Hf O O O O O O O O O O Hf Hf O Hf O Hf Hf Hf O O Hf O O O O O O O O Hf O O O O O O Hf O O Hf O Hf Hf O Hf O Hf Hf Hf O O O Nd O O Sm O O Nd O Sm Nd Nd O Nd O O O Nd O O O", "tags": "01100000110010110111111101010010011001101110101111100110110000110000011012222112121222122211122222122121112111112111221112112121122211112221212211111111111111111111", "positions_angstrom": [[5.218, 5.362, 7.892], [2.125, 6.164, 10.748], [10.191, 1.997, 9.318], [4.324, 3.213, 6.004], [1.137, 1.319, 5.819], [6.629, 0.207, 6.022], [0.399, 10.289, 7.973], [4.559, 6.758, 7.333], [2.135, 2.744, 10.319], [8.253, 8.226, 13.306], [2.836, 3.386, 5.362], [2.194, 7.564, 6.549], [1.054, 8.307, 9.713], [7.838, 1.337, 8.139], [1.065, 2.893, 9.131], [9.842, 6.3, 10.031], [4.456, 1.588, 6.132], [9.074, 9.226, 9.697], [4.994, 9.197, 10.538], [9.53, 0.812, 13.998], [5.598, 5.44, 9.448], [4.221, 9.962, 9.292], [3.208, 0.522, 9.928], [5.821, 4.705, 16.187], [0.028, 6.51, 5.401], [5.586, 9.122, 13.0], [10.154, 7.907, 7.554], [0.773, 7.069, 10.69], [5.563, 3.87, 5.127], [4.366, 4.037, 7.426], [8.576, 8.652, 14.858], [4.326, 9.26, 6.181], [7.028, 4.199, 5.829], [9.674, 5.002, 9.014], [4.952, 2.304, 10.475], [3.38, 8.829, 8.545], [7.637, 2.713, 6.037], [3.89, 7.249, 12.437], [3.164, 1.886, 12.396], [1.472, 2.885, 6.098], [2.924, 2.958, 15.087], [10.868, 7.436, 12.193], [4.317, 8.82, 12.033], [0.607, 7.782, 6.231], [3.097, 5.846, 12.011], [0.201, 0.11, 6.352], [6.325, 2.318, 11.383], [4.294, 4.883, 11.558], [7.296, 8.126, 15.703], [4.922, 3.948, 17.339], [4.805, 5.365, 15.084], [1.792, 2.91, 7.69], [9.182, 0.542, 6.041], [5.791, 5.192, 11.041], [8.565, 2.24, 9.305], [9.522, 5.233, 7.45], [8.496, 3.901, 9.348], [9.869, 4.103, 12.612], [10.381, 8.952, 8.786], [7.81, 1.194, 6.537], [5.103, 0.162, 6.574], [3.623, 8.076, 7.12], [0.617, 4.409, 9.302], [7.622, 1.712, 10.535], [5.194, 0.178, 8.181], [0.514, 9.245, 5.517], [6.644, 5.122, 7.124], [0.252, 3.848, 5.625], [9.777, 5.136, 5.863], [3.413, 1.86, 10.82], [2.357, 5.119, 13.229], [8.309, 4.967, 5.142], [7.988, 5.71, 14.394], [5.336, 7.999, 21.347], [5.337, 5.28, 21.163], [1.839, 6.534, 22.744], [1.838, 5.281, 21.163], [4.901, 1.34, 16.104], [8.624, 5.296, 19.023], [5.334, 1.279, 22.736], [6.87, 1.132, 18.557], [3.584, -0.014, 23.101], [3.456, 9.376, 19.47], [7.085, 9.116, 21.633], [0.086, 3.872, 21.65], [1.833, 2.754, 21.354], [-0.041, 8.376, 17.608], [7.082, 2.426, 23.17], [8.832, 1.279, 22.739], [8.835, 2.757, 21.358], [0.0, 9.413, 19.426], [3.518, 2.475, 17.013], [9.16, 1.68, 17.483], [7.084, 7.68, 23.166], [1.829, 0.03, 21.149], [8.839, 5.285, 21.169], [8.832, 0.032, 21.15], [1.837, 8.001, 21.346], [0.143, 1.506, 19.463], [0.083, 2.425, 23.172], [5.334, 0.028, 21.149], [5.494, 9.106, 17.572], [3.585, 3.869, 21.643], [1.846, 0.282, 18.986], [3.76, 1.249, 18.679], [5.394, 5.198, 19.044], [3.587, 7.682, 23.165], [2.142, 5.441, 19.042], [0.148, 2.879, 17.96], [8.962, 4.204, 15.221], [6.939, 6.601, 19.4], [3.642, 4.096, 19.596], [5.336, 6.532, 22.745], [0.486, 4.38, 15.083], [3.872, 6.44, 18.591], [9.217, 4.335, 17.23], [7.082, -0.016, 23.106], [3.589, 5.237, 23.118], [3.039, 9.682, 12.374], [0.101, 4.356, 19.452], [2.068, 4.311, 17.336], [3.586, 9.117, 21.629], [7.12, 4.032, 19.474], [2.227, 6.958, 15.491], [7.086, 5.238, 23.123], [10.038, 8.274, 15.455], [8.836, 8.003, 21.355], [8.644, 9.524, 17.535], [8.803, 0.362, 19.052], [5.336, 2.753, 21.351], [0.094, 5.238, 23.126], [1.832, 1.279, 22.737], [1.664, 1.715, 17.411], [5.305, -0.04, 19.06], [7.191, 7.985, 17.91], [6.176, 1.321, 12.62], [0.087, 9.119, 21.631], [0.081, -0.016, 23.106], [8.838, 6.536, 22.751], [2.362, 5.017, 15.331], [7.085, 3.871, 21.648], [9.03, 6.98, 18.004], [3.583, 2.426, 23.166], [0.09, 7.682, 23.165], [3.356, 8.236, 17.159], [6.937, 3.618, 15.713], [3.472, 9.381, 15.075], [4.274, 0.697, 14.01], [9.071, 2.246, 14.647], [6.676, 3.905, 11.526], [1.138, 2.886, 13.226], [7.141, 9.314, 19.567], [6.073, 7.069, 14.033], [7.766, 9.81, 11.522], [7.226, 1.351, 16.288], [1.549, 9.623, 17.341], [1.573, 8.771, 14.051], [8.498, -0.187, 14.838], [6.418, 5.912, 17.119], [9.237, 0.627, 12.441], [8.895, 5.992, 12.327], [1.281, 7.032, 18.244], [6.546, 6.421, 11.768], [0.621, 0.584, 14.194]]}, "notes_on_the_results": {"known_limit": "Where our DFT code holds a lanthanide's 4f shell in the core, it uses pslibrary's PAW files with an added f projector. That projector was set by agreement with VASP, so a repeat in VASP isn't wholly independent. "}, "run_times": ["melt and quench of 2 cells with the learned potential PET-MAD, 64 runs (164 atoms): 2,916 to 4,838 s each on 4 vCPUs (AMD EPYC, Intel Xeon).", "r²SCAN relaxation in our DFT code, 128 runs (164 atoms): 154 to 1,115 s each on 16 vCPUs (AMD EPYC, Intel Xeon).", "HSE06 single point in our DFT code, 4 runs (164 atoms): 474 to 1,267 s each on 16 vCPUs (AMD EPYC, Intel Xeon)."]}